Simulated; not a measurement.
{"formula": "YAu2In", "space_group": "Fm-3m", "property": "Raman spectrum", "method": {"name": "harmonic modes at Γ, from force constants by perturbation theory in r²SCAN", "program": "The DFT code, with our own scripts for the modes and their symmetries", "known_error": "In our tests on 8 metals, half of 23 measured Raman lines were met within 2.1%, but three were 13 to 15% off."}, "notes": ["The lines' areas aren't calculated.", "The k-points can move a metal's low modes far: in our tests a denser mesh raised one by half in one metal, and made a large imaginary one real in another.", "The values leave out spin–orbit coupling."], "caution": "Some of these results are doubtful; see the notes after them.", "values": {"lines_allowed_by_symmetry": 1, "strongest_line_cm-1": 65, "strongest_line_percent_of_area": null, "strongest_line_efficiency_1e-9_per_cm_per_sr": null, "total_efficiency_1e-9_per_cm_per_sr": null, "lines": [{"frequency_cm-1": 65, "symmetry": "T2g", "kinetic_energy_and_motion": "Au 100%"}], "optical_modes_by_where_symmetry_allows_them": {"Raman": "T2g", "infrared": "2T1u"}}, "structure": {"cell": {"a": 6.951}, "sites": [["Y", "4a", 0, 0, 0], ["Au", "8c", 0.25, 0.25, 0.25], ["In", "4b", 0.5, 0.5, 0.5]], "relaxed_in": "r²SCAN", "starting_structure": "a measured one from the Crystallography Open Database"}, "ground_state": {"method": "r²SCAN", "program": "dft", "energy_above_hull_meV_per_atom": 0, "magnetic_order": "none"}, "notes_on_the_results": {"notes": ["In r²SCAN the crystal has no gap, so any laser would be in resonance.", "A separate calculation of its harmonic spectrum, by frozen waves, found no imaginary mode at its own wavevectors."]}, "run_times": {"this_property": ["r²SCAN DFPT Γ-point phonons with their ground state (4 atoms, 14×14×14 k-mesh): 2.4 min on 16 vCPUs (AMD EPYC)."]}}